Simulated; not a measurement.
{"formula": "Ni6ZnGa", "space_group": "P4/mmm", "property": "relaxed structure and formation energy", "method": {"name": "r²SCAN", "program": "dft", "known_error": "On magnetic metals in our tests, it missed measured formation enthalpies by 0.08 eV per atom and volumes by 2% on average. Its competing phases and elements may have used any of our builds. Put on one zero, their energies agreed within 0.13 meV per atom in nine of ten, but about one magnetic run in fifty ended in another state."}, "notes": ["A learned potential took the relaxation's first steps, and DFT finished it. No distortion of lower symmetry was looked for, except any that an order of spins or orbitals brings, so the crystal may be unstable against one.", "The hull is built from a list of measured and predicted phases of these elements, in the same method. Most of those were relaxed by a learned potential and then loosely by DFT, which in a few left the potential's cell as it was.", "In our tests the cohesive energies of 22 transition metals missed by 0.4 eV per atom on average, and a compound carries its elements' errors in proportion.", "The states at the Fermi level are averaged over about 0.1 eV.", "A label such as Ni1 counts that element's sites, in the structure's order.", "The formation energy is relative to ferromagnetic fcc Ni, hcp Zn and α-Ga.", "Our list of phases has no other structure of this formula, so none was compared.", "r²SCAN can give a metal moments that are too large, or that the real one lacks, and can choose the wrong order."], "values": {"formation_energy_eV_per_atom": -0.19, "energy_above_hull_meV_per_atom": 13, "cohesive_energy_eV_per_atom": 4.22, "band_gap_eV": 0.0, "states_at_fermi_level_per_eV_per_atom": 0.6, "unenhanced_sommerfeld_coefficient_mJ_per_K2_per_mol_of_atoms": 1.41, "density_g_per_cm3": 9.15, "volume_Å3_per_atom": 11.05, "magnetic_order": "ferromagnetic", "kind_of_order_is_decided_in_this_method": true, "net_moment_μB_per_formula_unit": 2.4, "dimensions_of_bonding": 3, "is_polar": false, "nearest_neighbours_Å": {"Ni–Ga": 2.5, "Ni–Ni": 2.5, "Ni–Zn": 2.5}, "neighbours": {"Ni1": "8 Ni at 2.50 Å and 4 Zn at 2.50 Å [cuboctahedron]", "Ni2": "8 Ni at 2.50 Å and 4 Ga at 2.50 Å [cuboctahedron]", "Ni3": "8 Ni at 2.50 Å, 2 Ga at 2.50 Å and 2 Zn at 2.50 Å [cuboctahedron]", "Zn": "12 Ni at 2.50 Å [cuboctahedron]", "Ga": "12 Ni at 2.50 Å [cuboctahedron]"}, "shortest_distances_of_other_pairs_Å": {"Zn–Ga": 3.53, "Zn–Zn": 3.54, "Ga–Ga": 3.54}, "lowest_mixture_of_other_formulas": [{"formula": "Ni3Ga", "space_group": "Pm-3m", "share_of_atoms": 0.5, "formation_energy_eV_per_atom": -0.278, "structure_is_from": "the Materials Project"}, {"formula": "NiZn", "space_group": "P4/mmm", "share_of_atoms": 0.25, "formation_energy_eV_per_atom": -0.254, "structure_is_from": "the Materials Project"}, {"formula": "Ni", "share_of_atoms": 0.25}], "energy_above_that_mixture_meV_per_atom": 13}, "structure": {"cell": {"a": 3.54, "c": 7.058}, "sites": [["Ni", "1a", 0, 0, 0], ["Ni", "1b", 0, 0, 0.5], ["Ni", "4i", 0, 0.5, 0.2504], ["Zn", "1c", 0.5, 0.5, 0], ["Ga", "1d", 0.5, 0.5, 0.5]], "relaxed_in": "r²SCAN", "before_relaxation": {"source": "a calculated one from the Alexandria database", "space_group": "P4/mmm", "cell": {"a": 3.585, "c": 7.141}, "sites": [["Ni", "1a", 0, 0, 0], ["Ni", "1b", 0, 0, 0.5], ["Ni", "4i", 0, 0.5, 0.2505], ["Zn", "1c", 0.5, 0.5, 0], ["Ga", "1d", 0.5, 0.5, 0.5]]}}, "run_times": {"relaxation_and_ground_state": ["The learned potential PET-OMat, first guess at the structure, which DFT may not use (8 atoms): 9 s on 4 vCPUs (Intel Xeon).", "r²SCAN single point, 11 runs (8 atoms): from 9 s (100 k-points, spin-polarised) to 29 s (968 k-points, spin-polarised) on 4 vCPUs (AMD EPYC), summing to 3.0 min.", "r²SCAN single point, 6 runs (16 atoms, spin-polarised, light settings): from 17 s (256 k-points) to 1.9 min (243 k-points) on 16 vCPUs (AMD EPYC), summing to 3.9 min.", "r²SCAN relaxation (8 atoms, 432 k-points, spin-polarised, 5 steps): 11 s on 16 vCPUs (AMD EPYC).", "r²SCAN single point, 2 runs (8 atoms, 486 k-points, spin-polarised, light settings): 2.1 to 2.3 min each on 4 vCPUs (AMD EPYC).", "r²SCAN single point (16 atoms, 512 k-points, spin-polarised): 4.0 min on 16 vCPUs (AMD EPYC).", "r²SCAN single point with band energies (8 atoms, 968 k-points, bands at 242 k-points, spin-polarised): 22 s on 16 vCPUs (AMD EPYC).", "Together these used 2.8 vCPU-hours."]}}